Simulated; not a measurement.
{"formula": "Cu3VSe2S2", "space_group": "Cmm2", "property": "Pockels effect", "method": {"name": "r²SCAN perturbation theory for χ⁽²⁾, the Raman tensors, the Born charges and the vibrations at Γ, in a clamped cell at 0 K and at low optical frequency", "program": "The DFT code, with our own scripts for combining those by Veithen, Gonze and Ghosez's formula", "known_error": "In our tests on three crystals whose gaps in r²SCAN are under 1.5 eV, CdSe's r was 0.9 times the measured one, GaAs's 1.4 times, and CuCl's had the wrong sign."}, "notes": ["r is in Voigt's notation, with x, y and z along a, b and c. Symmetry gives the entries that aren't listed, and all change sign in the inverted crystal.", "Each largest value is over all polarisations of the light and directions of the field. The field's sense, which isn't given, is the one that makes r positive, and its parts' signs follow that.", "A field E changes the refractive index n by −n³rE/2.", "Copper's filled 3d levels lie too high in r²SCAN, which often makes the gap far too narrow, so the electrons' response may be several times too large.", "The remaining notes are on the crystal's structure and ground state.", "r²SCAN puts Cu's and Ag's filled d levels too high, so such a compound's gap is typically 0.6 to 1.1 eV too narrow, and can close."], "values": {"largest_r_pm_per_V": 0.58, "largest_n3r_pm_per_V": 11.3, "largest_n3r_over_the_permittivity_along_the_field_pm_per_V": 1.49, "of_the_largest_r": {"light_polarised": "along c", "field": "along c", "electrons_part_pm_per_V": 0.63, "ions_part_pm_per_V": -0.05, "clamped_permittivity_along_the_field": 7.59, "vibrations_that_give_most": [{"frequency_cm-1": 427, "part_pm_per_V": -0.34, "kinetic_energy": "55% on S and 42% on V"}, {"frequency_cm-1": 287, "part_pm_per_V": 0.21, "kinetic_energy": "46% on S, 30% on Se and 15% on V"}, {"frequency_cm-1": 173, "part_pm_per_V": 0.1, "kinetic_energy": "50% on Se, 24% on Cu and 19% on V"}]}, "r_pm_per_V": {"r33": 0.58, "r23": 0.38, "r51": -0.25, "r42": 0.24, "r13": 0.02}, "electrons_parts_pm_per_V": {"r33": 0.63, "r23": 0.47, "r51": -0.39, "r42": 0.47, "r13": -0.38}, "ions_parts_pm_per_V": {"r33": -0.05, "r23": -0.09, "r51": 0.14, "r42": -0.23, "r13": 0.4}, "refractive_indices_for_light_polarised": {"along a": 2.728, "along b": 2.692, "along c": 2.689}}, "structure": {"cell": {"a": 7.615, "b": 7.886, "c": 5.475}, "sites": [["Cu", "2a", 0, 0, 0], ["Cu", "4c", 0.25, 0.25, 0.4821], ["V", "2a", 0, 0, 0.4928], ["Se", "4d", 0.2524, 0, 0.7372], ["S", "4e", 0, 0.2274, 0.258]], "relaxed_in": "r²SCAN", "starting_structure": "a calculated one from the Materials Project"}, "ground_state": {"method": "r²SCAN", "program": "dft", "energy_above_hull_meV_per_atom": 0, "magnetic_order": "none"}, "notes_on_the_results": {"notes": ["The electrons' response keeps r²SCAN's own gap, which is about 1.2 eV on its k-mesh, though a mesh can miss the band edges. The cell is clamped, as above its acoustic resonances, so the part that a piezoelectric strain adds is left out.", "The product n³r is largest for about the same light and field as r.", "The ratio of n³r to the clamped permittivity along the field is largest for about the same light and field as r."]}, "run_times": {"this_property": ["r²SCAN DFPT Raman tensors and χ⁽²⁾ with their ground state (8 atoms, 5×5×5 k-mesh, 7×7×7 k-mesh for the density and further k-points of its own for the field's response): 87 s on 16 vCPUs (AMD EPYC).", "r²SCAN DFPT Γ-point phonons, permittivity and Born charges with their ground state (8 atoms, 128 k-points, further k-points of its own for the field's response): 32 s on 16 vCPUs (AMD EPYC).", "Together these used 32 vCPU-minutes."]}}